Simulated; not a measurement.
{"formula": "Y3CoGa3Si2", "space_group": "P-62m", "property": "electric field gradients and quadrupole couplings", "method": {"name": "r²SCAN", "program": "dft", "known_error": "In our tests on 74 crystals, none a known magnet or with a U, 83 quadrupole couplings lay typically 10% from the measured ones, but small ones can be far off, and in four salts with nearly degenerate d orbitals Fe's Mössbauer splittings were mostly 1.6 to 3 times too large."}, "notes": ["The gradients are for atoms at rest. Vzz is the tensor's principal value of largest size. A coupling is the size of eQVzz/h, for the isotope's tabulated quadrupole moment Q (Stone, IAEA, INDC(NDS)-0833, 2021).", "The gradients are those of the magnetic state, whose order, uneven filling of the orbitals or slight distortion can give a site a gradient or an asymmetry that the structure's symmetry forbids. Where it makes a site's atoms differ, the largest is given. An NQR line leaves out the hyperfine field of that order, which would split it.", "The remaining notes are on the crystal's structure and ground state.", "r²SCAN puts the magnetic metals Cr, Fe and Co too low in energy beside many of their compounds, so one that has been made can seem unstable, most of all where that element is among its competing phases."], "caution": "Some of these results are doubtful; see the notes after them.", "values": {"sites": {"Y": {"Vzz_1e21_V_per_m2": -2.55, "asymmetry": 0.26}, "Co": {"Vzz_1e21_V_per_m2": 6.34, "asymmetry": 0.0, "isotope": "59Co", "quadrupole_coupling_size_MHz": 64.4, "highest_NQR_line_MHz": 13.8}, "Ga": {"Vzz_1e21_V_per_m2": -8.36, "asymmetry": 0.04, "Vzz_axis": "along c", "isotope": "69Ga", "quadrupole_coupling_size_MHz": 34.6, "highest_NQR_line_MHz": 17.3}, "Si": {"Vzz_1e21_V_per_m2": -4.27, "asymmetry": 0.0}}}, "structure": {"cell": {"a": 6.847, "c": 4.125}, "sites": [["Y", "3f", 0.4016, 0, 0], ["Co", "1a", 0, 0, 0], ["Ga", "3g", 0.7675, 0, 0.5], ["Si", "2d", "1/3", "2/3", 0.5]], "relaxed_in": "r²SCAN", "starting_structure": "a calculated one from the Alexandria database"}, "ground_state": {"method": "r²SCAN", "program": "dft", "energy_above_hull_meV_per_atom": 110, "magnetic_order": "antiferromagnetic"}, "notes_on_the_results": {"notes": ["By Löwdin's projections, Ga's p orbital along the axis of Vzz holds 0.95 electrons, and the two across it 0.69 each on average. These counts move charge from anions to cations, so they compare only between sites with like neighbours, and to about 0.03 electron. In our tests such counts followed large changes of a gradient, but not always those of about 10%.", "At Y, Co and Si, a coarser mesh of k-points may change the gradient by up to a quarter, or by 0.04 × 10²¹ V/m² where it is small.", "The remaining notes are on the crystal's structure and ground state.", "Only some starts reach its moments, and DFT often gives such a metal moments that the real one lacks, so this one's may not be real."]}, "run_times": {"this_property": ["r²SCAN single point with electric field gradients, 2 runs (18 atoms, spin-polarised): 57 s (384 k-points) and 85 s (800 k-points) on 16 vCPUs (AMD EPYC).", "r²SCAN single point (18 atoms, 384 k-points, spin-polarised): 57 s on 16 vCPUs (AMD EPYC).", "Together these used 53 vCPU-minutes."]}}